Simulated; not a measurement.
{"formula": "C32H30Mn2N2O10", "space_group": "P-1", "property": "band gap", "method": {"name": "HSE06, without phonons or spin–orbit coupling", "program": "dft", "known_error": "In our tests on eight chalcogenides of divalent manganese, HSE06 missed the measured gap by 0.3 eV on average, and was about 1 eV too narrow in the one oxide."}, "notes": ["Excitations within a partly filled d shell can absorb light far below this gap.", "Coordinates of k are in the reciprocal axes of the conventional cell.", "The remaining notes are on the crystal's structure and ground state.", "r²SCAN+rVV10 can choose the wrong magnetic order, or give one to a crystal that really has none."], "values": {"band_gap_eV": 2.62, "gap_type": "direct", "valence_top_at": "zone-boundary point k = (0, 0.5, 0.5)", "conduction_bottom_at": "zone-boundary point k = (0, 0.5, 0.5)", "least_direct_gap_eV": 2.62}, "structure": {"cell": {"a": 7.583, "b": 8.044, "c": 13.538, "alpha": 77.2, "beta": 74.75, "gamma": 63.5}, "sites": [["N", "2i", 0.0095, 0.1389, 0.3007], ["H", "2i", 0.0782, 0.4601, 0.5956], ["H", "2i", 0.1258, 0.3643, 0.937], ["H", "2i", 0.148, 0.9077, 0.7853], ["H", "2i", 0.1176, 0.0342, 0.0594], ["H", "2i", 0.1915, 0.3865, 0.7458], ["H", "2i", 0.1765, 0.4773, 0.4075], ["H", "2i", 0.2017, 0.6315, 0.9627], ["H", "2i", 0.1923, 0.1801, 0.3734], ["H", "2i", 0.3485, 0.7401, 0.3006], ["H", "2i", 0.3798, 0.9516, 0.9444], ["H", "2i", 0.4491, 0.6226, 0.0539], ["H", "2i", 0.4013, 0.1573, 0.568], ["H", "2i", 0.4706, 0.131, 0.2258], ["H", "2i", 0.4544, 0.3179, 0.5845], ["H", "2i", 0.4658, 0.348, 0.8052], ["Mn", "2i", 0.241, 0.8323, 0.5637], ["C", "2i", -0.0078, 0.0994, 0.2132], ["C", "2i", 0.0143, 0.3719, 0.8977], ["C", "2i", 0.0172, 0.2368, 0.5751], ["C", "2i", 0.0522, 0.3821, 0.7908], ["C", "2i", 0.0446, 0.585, 0.3781], ["C", "2i", 0.0888, 0.6079, 0.2615], ["C", "2i", 0.1418, 0.0671, 0.1267], ["C", "2i", 0.1687, 0.6258, 0.0462], ["C", "2i", 0.18, 0.1495, 0.3021], ["C", "2i", 0.2702, 0.6132, 0.2045], ["C", "2i", 0.3082, 0.6192, 0.0976], ["C", "2i", 0.3225, 0.0738, 0.1285], ["C", "2i", 0.3376, 0.1194, 0.2188], ["C", "2i", 0.4188, 0.6231, 0.2547], ["C", "2i", 0.4681, 0.5495, 0.6772], ["C", "2i", 0.4935, 0.0308, 0.0438], ["O", "2i", 0.1074, 0.7788, 0.4632], ["O", "2i", 0.1931, 0.1104, 0.5779], ["O", "2i", 0.378, 0.5276, 0.6169], ["O", "2i", 0.4559, 0.708, 0.6821], ["O", "2i", 0.487, 0.8085, 0.438]], "relaxed_in": "r²SCAN+rVV10", "starting_structure": "a measured one from the Crystallography Open Database"}, "ground_state": {"method": "r²SCAN+rVV10", "program": "dft", "energy_above_hull_meV_per_atom": 156, "band_gap_eV": 1.02, "magnetic_order": "antiferromagnetic"}, "notes_on_the_results": {"notes": ["The conduction bands are as low at the zone-boundary point k = (0.5, 0.5, 0.5), to within 0.01 eV.", "The remaining notes are on the crystal's structure and ground state.", "Its volume ends 6% smaller than in the measured structure from which it began. The calculation leaves out thermal and zero-point expansion."]}, "run_times": {"this_property": ["HSE06 single point with band energies (76 atoms, 12 k-points, bands at 6 k-points, spin-polarised): 75 s on 32 vCPUs (AMD EPYC)."]}}